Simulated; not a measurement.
{"formula": "CoIr3", "space_group": "Pmmm", "property": "altermagnetism and spin splitting", "method": {"name": "r²SCAN", "program": "dft", "known_error": "Its classing of a given order agreed with a second analysis for all 137 antiferromagnets in our tests, so it is as sure as the calculated order and structure."}, "notes": ["The values leave out spin–orbit coupling.", "The remaining notes are on the crystal's structure and ground state.", "r²SCAN puts the magnetic metals Cr, Fe and Co too low in energy beside many of their compounds, so one that has been made can seem unstable, most of all where that element is among its competing phases.", "r²SCAN can give a metal moments that are too large, or that the real one lacks, and can choose the wrong order."], "caution": "The crystal's structure or ground state is in some doubt; see the notes after the results.", "values": {"is_altermagnet": false, "largest_spin_moment_within_a_sphere_μB": 1.87}, "structure": {"cell": {"a": 2.691, "b": 3.757, "c": 5.337}, "sites": [["Co", "1a", 0, 0, 0], ["Ir", "1c", 0, 0, 0.5], ["Ir", "2t", 0.5, 0.5, 0.2442]], "relaxed_in": "r²SCAN", "starting_structure": "a calculated one from the Alexandria database"}, "ground_state": {"method": "r²SCAN", "program": "dft", "energy_above_hull_meV_per_atom": 26, "magnetic_order": "antiferromagnetic", "kind_of_order_is_decided_in_this_method": false}, "notes_on_the_results": {"notes": ["In the calculated order, spins are opposed in half of the Co–Co pairs at 2.69 Å and in none at 3.76 Å. The real crystal's pattern can be another.", "It isn't an altermagnet, since a translation takes one spin's atoms to the other's, which makes the two spins' bands the same at every k-point. None of the orders that were searched is one.", "The remaining notes are on the crystal's structure and ground state.", "Another structure of this formula, one built by analogy with a form of NiIr₃, in space group I4/mmm, lies 23 meV per atom below the crystal.", "The magnetic order is undecided, since the lowest states are too close to rank with confidence.", "In its magnetic order, a distortion shifts atoms by up to 0.04 Å, which is averaged out in the structure that is given."]}}